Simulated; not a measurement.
{"formula": "La8Co3Ni2", "space_group": "C2/m", "property": "plasma frequency and Fermi velocity", "method": {"name": "r²SCAN", "program": "The DFT code and BoltzTraP2 26.3.1", "known_error": "In our tests on 28 metals, its plasma frequencies missed the measured ones by 13% in the median and were mostly too high, most of all in the magnets Fe and FeSn, at 1.7 and 2.6 times the measured."}, "notes": ["BoltzTraP2 interpolated the bands from 9428 irreducible k-points. The sums over the Fermi surface are at 300 K, without spin–orbit coupling. The plasma frequency is Drude's, unscreened. All electrons are taken to have one mean free path λ, which isn't calculated. Correlations that make electrons heavier are left out.", "The remaining notes are on the crystal's structure and ground state.", "r²SCAN puts the magnetic metals Cr, Fe and Co too low in energy beside many of their compounds, so one that has been made can seem unstable, most of all where that element is among its competing phases."], "values": {"plasma_frequency_eV": 2.23, "rms_fermi_velocity_1e5_m_per_s": 2.59, "resistivity_times_mean_free_path_1e-16_ohm_m2": 27.9, "lowest_plasma_frequency_eV": 2.08, "highest_plasma_frequency_eV": 2.35, "resistivity_times_mean_free_path_along_best_axis_1e-16_ohm_m2": 24.7, "resistivity_times_mean_free_path_along_worst_axis_1e-16_ohm_m2": 33.5}, "structure": {"cell": {"a": 12.924, "b": 8.184, "c": 7.022, "beta": 89.64}, "sites": [["La", "4i", 0.1044, 0, 0.3315], ["La", "4i", 0.3919, 0, 0.663], ["La", "8j", 0.1283, 0.2512, 0.8415], ["Co", "2a", 0, 0, 0], ["Co", "4h", 0, 0.2644, 0.5], ["Ni", "4i", 0.2388, 0, 0.9955]], "relaxed_in": "r²SCAN", "starting_structure": "a calculated one from the Alexandria database"}, "ground_state": {"method": "r²SCAN", "program": "dft", "energy_above_hull_meV_per_atom": 121, "magnetic_order": "none"}, "notes_on_the_results": {"notes": ["The plasma frequency is 2.35 eV at 9° from c, 2.26 along b and 2.08 at 9° from the normal to the bc plane, with a root mean square of 2.23. On their own k-mesh, these sums have 0.81 states per eV and atom at the Fermi level.", "The resistivity times λ is 24.7 × 10⁻¹⁶ Ω m² along c, 27.0 along b and 33.5 along a, with a harmonic mean of 27.9."]}, "run_times": {"this_property": ["r²SCAN single point with band energies, 24 runs (13 atoms, 120 k-points): from 19 s (bands at 60 k-points) to 1.9 min (bands at 942 k-points) on 16 vCPUs, summing to 28 min.", "BoltzTraP2, band interpolation and Boltzmann transport, 4 runs (13 atoms, 8 bands): from 2 s (60 irreducible k-points) to 6 s (1,166 irreducible k-points) on 4 vCPUs (AMD EPYC), summing to 14 s.", "BoltzTraP2, band interpolation and Boltzmann transport, 2 runs (13 atoms, 8 bands): 24 s (3,314 irreducible k-points) and 6.6 min (9,428 irreducible k-points) on 32 vCPUs (AMD EPYC).", "Together these used 11 vCPU-hours."]}}